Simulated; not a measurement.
{"formula": "Ni2As2O7", "space_group": "C2/m", "property": "electronic permittivity and Born charges", "method": {"name": "HSE06 perturbation theory, with the ions held, on the structure from r²SCAN+U (U = 2.4 eV on Ni), in its magnetic order", "program": "dft", "known_error": "In our tests of HSE06 on 15 magnetic insulators, beside four in which it gave no value or didn't finish, the electronic permittivity was typically 6% from the measured one, and no crystal's mean error was much over 10%, except in two compounds of Eu, whose values were 20 and 51% too high."}, "notes": ["The indices and the reflectance, at normal incidence, hold well below the gap and above the vibrations, and the polarisability is by Clausius and Mossotti's relation. A single permittivity is a mean over directions, and the single index and the reflectance follow from the mean electronic permittivity. The principal indices are listed lowest first, and the birefringence is their spread.", "Tensors have x along a and y in the plane of a and b, and a Born tensor is that of the atom at its site's listed position, with a row for each direction of the field. An element's sites are numbered in the structure's order.", "The remaining notes are on the crystal's structure and ground state.", "A real form can lie above another if it is made at high pressure or temperature. DFT can also misrank two forms, as r²SCAN puts rutile above anatase, and hcp Co above bcc.", "In our tests on oxides of divalent Mn or Ni, the gap in r²SCAN with a U was mostly too narrow, by up to 1.8 eV.", "r²SCAN+U can choose the wrong magnetic order, or give one to a crystal that really has none."], "caution": "Some of these results are doubtful; see the notes after them.", "values": {"electronic_permittivity": 3.5, "refractive_index": 1.87, "principal_refractive_indices": [1.861, 1.865, 1.888], "birefringence": 0.028, "reflectance_below_the_gap": 0.092, "electronic_polarisability_Å3_per_formula_unit": 13.9, "electronic_permittivity_tensor": [[3.57, 0, 0.01], [0, 3.46, 0], [0.01, 0, 3.48]], "born_charges_e": [{"site": "Ni", "mean": 2.36, "tensor": [[2.43, 0, 0.03], [0, 2.35, 0], [0.03, 0, 2.29]]}, {"site": "As", "mean": 4.11, "tensor": [[4.88, 0, -0.21], [0, 3.58, 0], [-0.24, 0, 3.86]]}, {"site": "O1", "mean": -2.19, "tensor": [[-4.22, 0, 0.91], [0, -1.04, 0], [0.91, 0, -1.32]]}, {"site": "O2", "mean": -1.91, "tensor": [[-1.82, 0, -0.47], [0, -1.56, 0], [-0.44, 0, -2.35]]}, {"site": "O3", "mean": -1.73, "tensor": [[-1.69, 0.1, 0.1], [0.12, -1.93, 0.61], [0.1, 0.61, -1.57]]}]}, "structure": {"cell": {"a": 6.466, "b": 8.506, "c": 4.752, "beta": 101.93}, "sites": [["Ni", "4g", 0, 0.3123, 0], ["As", "4i", 0.2381, 0, 0.4014], ["O", "2c", 0, 0, 0.5], ["O", "4i", 0.402, 0, 0.7286], ["O", "8j", 0.2385, 0.1668, 0.2131]], "relaxed_in": "r²SCAN+U (U = 2.4 eV on Ni)", "starting_structure": "a calculated one from the Materials Project"}, "ground_state": {"method": "r²SCAN+U", "program": "dft", "energy_above_hull_meV_per_atom": 34, "magnetic_order": "antiferromagnetic"}, "notes_on_the_results": {"notes": ["The field's k-mesh was a little too coarse. So HSE06's response is corrected by half of the change that PBEsol+U shows from that mesh to a converged one, since HSE06's electronic permittivity changed by about that share in our tests. Uncorrected, the mean electronic permittivity is 3.48.", "The structure's stability wasn't tested in HSE06. In r²SCAN+U a vibration at Γ is imaginary, at 90i cm⁻¹.", "The remaining notes are on the crystal's structure and ground state.", "Another structure of this formula, a measured one (COD 2104873) in space group P1, lies 9 meV per atom below the crystal."]}, "run_times": {"this_property": ["HSE06 single point (22 atoms, 12 k-points, spin-polarised): 27 s on 16 vCPUs (AMD EPYC).", "HSE06 DFPT permittivity and Born charges with their ground state (22 atoms, 12 k-points, spin-polarised): 35 min on 16 vCPUs (AMD EPYC).", "PBEsol+U single point (22 atoms, 45 k-points, spin-polarised): 15 s on 4 vCPUs (AMD EPYC).", "PBEsol+U single point (22 atoms, 144 k-points, spin-polarised): 13 s on 16 vCPUs (AMD EPYC).", "PBEsol+U single point with band energies, 2 runs (22 atoms, 144 k-points, spin-polarised): 15 s (bands at 10 k-points) and 26 s (bands at 89 k-points) on 16 vCPUs (AMD EPYC).", "PBEsol+U DFPT permittivity and Born charges with their ground state, 2 runs (22 atoms, spin-polarised): 1.7 min (12 k-points) and 7.3 min (45 k-points, 288-point k-mesh for the field's response in a reduced basis) on 16 vCPUs (AMD EPYC).", "Together these used 12 vCPU-hours."]}}